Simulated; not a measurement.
{"series": "H beside an impurity on one Si site of amorphous SiO₂ (at Si156) in a stack of amorphous SiO₂ on amorphous InGaZnO₄ (model 2), by the impurity", "what_changes": "the impurity", "about": "These values are gathered from the members' own records, and the series may have further members that aren't given here. A pair of members is compared in the methods that have both. The methods disagree on it if two put it in opposite orders, each by more than any stated margin, and it's otherwise too close to tell if one is within that margin. Signs are counted likewise. A percentage is null where the mean size is within the margin. Agreement between methods doesn't show that they're right.", "quantities": [{"quantity": "the binding energy against the free atoms or radicals, in eV, with the Fermi level at mid-gap in amorphous InGaZnO₄", "methods_and_checks": ["Plane-wave PAW DFT, with waves that fade out about a cutoff of 510 eV and end at 561, the one k-point (¼, ¼, ¼) and 0.01 eV of Gaussian smearing. The meta-GGA r²SCAN and the screened hybrid HSE06 each relaxed all the atoms, at a fixed lattice. The learned potential PET-MAD proposed the forms. Each defect is in its lowest held charge, and a group such as OH is whole unless a note says otherwise. A layer's band edges are calculated apart, in the same functional on a k-mesh, and lined up by the potential at its inner atoms. They are the bulk material's, and lack a thin layer's confinement, though a monolayer's are those of the lone sheet. A crystal's have r²SCAN's shift from spin–orbit coupling, which nothing else has, and a glass's lie in the tails of its bands. Against 10 measured activation energies of H₂'s reaction with dangling bonds and of the H's loss, with zero-point terms, HSE06 was 0.35 eV off on average (16% of their size). That missed our marks, but beat predicting no change between like cases. The others' mean misses were: HISS 0.36 eV (17%), r²SCAN 0.39 eV (18%). At the Si and Ge of a channel, its barriers counted from H₂ in the gas were on average 0.33 eV too low (21%), and its energies to free an H atom 0.48 eV too high (18%). Some of the measured barriers count from H₂ dissolved in the oxide, which could move that first error by 0.1 eV (6%) either way. Those are all in Si, SiGe, SiC or SiO₂, and no other material's, passivant's or step's energy was checked. r²SCAN's anharmonic X–H stretches were on average 2.6% from 12 measured ones, some of them on free surfaces. That failed our check, as it did no better between like cases than predicting no change. Against 10 measured levels of dangling bonds at Si and SiC under SiO₂, HSE06 was 0.58 eV off on average (28% of the gap). That failed our check, as it did no better between like cases than predicting no change. On Si its +1/0 levels were on average 0.31 eV too low (28%), and its 0/−1 levels 0.13 eV too high (12%). On SiC those of a C adatom over a second-layer C, which may not be the measured centre, were 2.01 eV too high (62%). Against 46 measured levels of main-group defects in bulk crystals, placed in the middle of such stacks' channels, HSE06 gave a value for 43, and was 0.13 eV off on average (7% of the gap). That missed our marks, but beat predicting no change between like cases. Against 24 measured levels of transition metals placed likewise, HSE06 was 0.18 eV off on average (13% of the gap). That passed our check. Against 9 measured levels in insulators, which are less surely assigned, HSE06 gave a value for 7, and was 0.54 eV off on average (8% of the insulator's calculated gap), mostly too low. That missed our marks, but beat predicting no change between like cases. Against 36 measured valence offsets at insulators, HSE06 was 0.73 eV off on average (36% of their size), mostly too low. That missed our marks, but beat predicting no change between like cases. HSE06's isotropic hyperfine couplings were a median of 22% from 9 measured ones. That missed our marks, but beat predicting no change between like cases. For amorphous SiO₂ on amorphous InGaZnO₄ (model 2), the HSE06 barrier for holes from amorphous InGaZnO₄ into amorphous SiO₂, as a mean over its interfaces, is 0.48 eV (30%) under one laboratory's measurement."], "members": [{"member": "B", "note": "At mid-gap HSE06 has the charge −1 when bare, and 0 with the passivant. Bare: In HSE06 these atoms have left their sites in the clean stack, by up to 1.5 Å: in charge −1, Si149. The energies and levels of such a charge include that rearrangement. Bare: In charge 0 the atoms ended in different forms in HSE06 and r²SCAN, so part of their difference is one of structure. Bare: In HSE06's charge +1 the stack's own anions have bonded to each other (O177–O186), which takes two holes. A level that makes such a bond may be the stack's own, and the search reaches it beside only some defects.", "HSE06": 5.03, "HISS": 5.1, "r²SCAN": 4.67}, {"member": "Ge", "note": "At mid-gap HSE06 has the charge 0 when bare, and +1 with the passivant.", "HSE06": 3.74, "HISS": 3.84, "r²SCAN": 3.48}], "agreement": {"margin": 0.05, "all methods": {"on_each_member's_sign": {"agree": 2, "disagree": 0}, "on_each_pair's_order": {"agree": 1, "disagree": 0}}, "HISS against HSE06": {"on_each_member's_sign": {"agree": 2, "disagree": 0}, "on_each_pair's_order": {"agree": 1, "disagree": 0}, "mean_difference": 0.085, "mean_absolute_difference_as_percent_of_the_mean_size": 1.9, "mean_absolute_difference_in_changes_between_members_as_percent_of_their_mean_size": 2.3}, "r²SCAN against HSE06": {"on_each_member's_sign": {"agree": 2, "disagree": 0}, "on_each_pair's_order": {"agree": 1, "disagree": 0}, "mean_difference": -0.31, "mean_absolute_difference_as_percent_of_the_mean_size": 7.1, "mean_absolute_difference_in_changes_between_members_as_percent_of_their_mean_size": 7.8}}}, {"quantity": "the energy that passivation takes up, in eV, with atoms exchanged with their elements and the Fermi level at mid-gap in amorphous InGaZnO₄", "methods_and_checks": ["Plane-wave PAW DFT, with waves that fade out about a cutoff of 510 eV and end at 561, the one k-point (¼, ¼, ¼) and 0.01 eV of Gaussian smearing. The meta-GGA r²SCAN and the screened hybrid HSE06 each relaxed all the atoms, at a fixed lattice. The learned potential PET-MAD proposed the forms. Each defect is in its lowest held charge, and a group such as OH is whole unless a note says otherwise. A layer's band edges are calculated apart, in the same functional on a k-mesh, and lined up by the potential at its inner atoms. They are the bulk material's, and lack a thin layer's confinement, though a monolayer's are those of the lone sheet. A crystal's have r²SCAN's shift from spin–orbit coupling, which nothing else has, and a glass's lie in the tails of its bands. Against 10 measured activation energies of H₂'s reaction with dangling bonds and of the H's loss, with zero-point terms, HSE06 was 0.35 eV off on average (16% of their size). That missed our marks, but beat predicting no change between like cases. The others' mean misses were: HISS 0.36 eV (17%), r²SCAN 0.39 eV (18%). At the Si and Ge of a channel, its barriers counted from H₂ in the gas were on average 0.33 eV too low (21%), and its energies to free an H atom 0.48 eV too high (18%). Some of the measured barriers count from H₂ dissolved in the oxide, which could move that first error by 0.1 eV (6%) either way. Those are all in Si, SiGe, SiC or SiO₂, and no other material's, passivant's or step's energy was checked. r²SCAN's anharmonic X–H stretches were on average 2.6% from 12 measured ones, some of them on free surfaces. That failed our check, as it did no better between like cases than predicting no change. Against 10 measured levels of dangling bonds at Si and SiC under SiO₂, HSE06 was 0.58 eV off on average (28% of the gap). That failed our check, as it did no better between like cases than predicting no change. On Si its +1/0 levels were on average 0.31 eV too low (28%), and its 0/−1 levels 0.13 eV too high (12%). On SiC those of a C adatom over a second-layer C, which may not be the measured centre, were 2.01 eV too high (62%). Against 46 measured levels of main-group defects in bulk crystals, placed in the middle of such stacks' channels, HSE06 gave a value for 43, and was 0.13 eV off on average (7% of the gap). That missed our marks, but beat predicting no change between like cases. Against 24 measured levels of transition metals placed likewise, HSE06 was 0.18 eV off on average (13% of the gap). That passed our check. Against 9 measured levels in insulators, which are less surely assigned, HSE06 gave a value for 7, and was 0.54 eV off on average (8% of the insulator's calculated gap), mostly too low. That missed our marks, but beat predicting no change between like cases. Against 36 measured valence offsets at insulators, HSE06 was 0.73 eV off on average (36% of their size), mostly too low. That missed our marks, but beat predicting no change between like cases. HSE06's isotropic hyperfine couplings were a median of 22% from 9 measured ones. That missed our marks, but beat predicting no change between like cases. For amorphous SiO₂ on amorphous InGaZnO₄ (model 2), the HSE06 barrier for holes from amorphous InGaZnO₄ into amorphous SiO₂, as a mean over its interfaces, is 0.48 eV (30%) under one laboratory's measurement."], "members": [{"member": "B", "note": "At mid-gap HSE06 has the charge −1 when bare, and 0 with the passivant. Bare: In HSE06 these atoms have left their sites in the clean stack, by up to 1.5 Å: in charge −1, Si149. The energies and levels of such a charge include that rearrangement. Bare: In charge 0 the atoms ended in different forms in HSE06 and r²SCAN, so part of their difference is one of structure. Bare: In HSE06's charge +1 the stack's own anions have bonded to each other (O177–O186), which takes two holes. A level that makes such a bond may be the stack's own, and the search reaches it beside only some defects.", "HSE06": -2.76, "HISS": -2.84, "r²SCAN": -2.33}, {"member": "Ge", "note": "At mid-gap HSE06 has the charge 0 when bare, and +1 with the passivant.", "HSE06": -1.48, "HISS": -1.57, "r²SCAN": -1.15}], "agreement": {"margin": 0.05, "all methods": {"on_each_member's_sign": {"agree": 2, "disagree": 0}, "on_each_pair's_order": {"agree": 1, "disagree": 0}}, "HISS against HSE06": {"on_each_member's_sign": {"agree": 2, "disagree": 0}, "on_each_pair's_order": {"agree": 1, "disagree": 0}, "mean_difference": -0.085, "mean_absolute_difference_as_percent_of_the_mean_size": 4.0, "mean_absolute_difference_in_changes_between_members_as_percent_of_their_mean_size": 0.8}, "r²SCAN against HSE06": {"on_each_member's_sign": {"agree": 2, "disagree": 0}, "on_each_pair's_order": {"agree": 1, "disagree": 0}, "mean_difference": 0.38, "mean_absolute_difference_as_percent_of_the_mean_size": 17.9, "mean_absolute_difference_in_changes_between_members_as_percent_of_their_mean_size": 7.8}}}]}